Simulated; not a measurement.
{"material": "amorphous In₄₆Zn₃₅Sn₁₉ oxide", "nominal_atomic_percent": {"In": 19.01, "O": 58.68, "Sn": 7.85, "Zn": 14.46}, "how_its_cells_were_made": "The learned potential PET-MAD-S 1.6 cooled 6 melts of about 102 atoms (starting temperature 3100 to 3900 K) at 68 to 85 K/ps, with its pressure corrected to DFT's, to 45% of their starting temperature, and then to 300 K in a few ps. VASP, in r²SCAN+rVV10 without spin, then relaxed each glass's atoms and volume at 0 K. Springs kept the hot anions from pairing. So fast a quench leaves more disorder than a real glass has, and the composition may really crystallise or unmix.", "cell": "Number 4 of 6. One cell's values scatter about the glass's.", "atoms_in_the_cell": {"In": 20, "O": 61, "Sn": 8, "Zn": 15}, "structure": {"method": "A learned potential's quench, last relaxed in r²SCAN+rVV10 by our DFT code.", "cubic_cell_side_angstrom": 11.034, "positions_angstrom": {"In": [[4.93, 6.28, 8.9], [8.1, 7.0, 3.74], [8.56, 9.85, 1.45], [5.91, 2.49, 8.6], [3.62, 5.42, 6.06], [8.82, 1.45, 6.72], [5.97, 6.93, 0.9], [0.52, 1.39, 9.04], [5.89, 4.74, 3.31], [1.02, 6.5, 4.0], [6.15, 9.84, 3.85], [10.64, 1.62, 1.86], [2.69, 3.66, 9.16], [9.64, 4.41, 4.52], [5.3, 2.07, 5.5], [5.74, 10.46, 7.9], [3.16, 4.85, 1.15], [0.57, 4.01, 7.03], [8.32, 5.12, 9.4], [10.59, 9.25, 9.95]], "O": [[5.9, 9.33, 9.62], [6.62, 10.53, 1.76], [2.91, 7.08, 5.01], [9.99, 6.21, 3.1], [8.71, 8.06, 5.79], [4.04, 9.48, 3.98], [4.15, 3.42, 2.53], [9.39, 5.05, 0.2], [10.81, 5.76, 5.72], [2.78, 10.07, 6.95], [1.59, 1.98, 2.42], [6.14, 7.66, 4.12], [0.61, 1.0, 0.07], [5.51, 6.22, 6.84], [10.46, 10.8, 6.22], [3.47, 10.87, 10.27], [1.52, 8.28, 10.23], [0.82, 10.41, 8.81], [7.35, 5.71, 2.0], [10.05, 3.05, 6.06], [8.89, 10.43, 10.5], [8.9, 1.94, 0.73], [10.24, 10.73, 2.7], [7.65, 5.11, 4.66], [4.91, 4.09, 5.09], [1.93, 2.2, 7.65], [4.22, 6.22, 10.89], [2.29, 5.24, 7.69], [4.23, 0.63, 1.63], [4.55, 6.09, 2.42], [1.97, 7.63, 2.27], [1.73, 4.84, 2.75], [2.0, 4.12, 5.36], [7.82, 8.0, 0.71], [7.52, 3.25, 9.68], [4.64, 4.14, 8.58], [7.37, 0.63, 8.13], [9.6, 1.64, 8.65], [0.63, 7.91, 7.33], [10.75, 5.88, 8.68], [3.22, 1.51, 4.72], [0.2, 8.68, 4.21], [3.06, 2.9, 0.01], [9.53, 2.96, 3.06], [0.54, 3.47, 9.2], [4.7, 1.2, 7.36], [6.9, 3.04, 2.51], [4.63, 8.65, 1.05], [6.95, 2.84, 6.63], [8.26, 9.12, 3.43], [8.33, 5.66, 7.43], [2.06, 10.45, 1.92], [3.41, 7.7, 8.41], [6.13, 1.09, 10.44], [6.77, 6.47, 9.84], [10.38, 8.52, 0.97], [5.66, 9.37, 6.2], [8.32, 0.45, 4.9], [9.22, 8.19, 8.78], [1.85, 5.46, 10.48], [5.92, 0.93, 3.94]], "Sn": [[5.25, 10.42, 0.24], [1.6, 6.81, 8.8], [9.6, 9.87, 4.73], [9.83, 7.02, 7.18], [0.67, 9.18, 2.32], [8.18, 1.25, 10.02], [2.51, 1.05, 0.67], [2.52, 3.2, 3.7]], "Zn": [[6.88, 4.77, 6.42], [2.83, 0.93, 6.61], [8.38, 3.78, 1.42], [7.89, 1.75, 3.57], [0.84, 9.77, 6.91], [3.27, 0.06, 3.37], [2.72, 9.6, 9.0], [7.6, 8.36, 9.77], [9.3, 6.72, 1.22], [3.67, 8.79, 5.83], [5.47, 1.91, 2.11], [2.96, 7.8, 0.46], [6.57, 7.67, 6.07], [0.06, 4.8, 10.46], [3.87, 7.69, 3.23]]}}, "density": {"method": "The volume that VASP's r²SCAN+rVV10 gave after the learned potential's quench.", "known_error": "It was 4% from the measured density (root mean square) in 45 oxide glasses and dense films.", "g_per_cm3": 6.43}, "thermal_conductivity": {"method": "Calculated by the harmonic theory of Allen and Feldman, in r²SCAN+rVV10 without spin, by our plane-wave PAW DFT code. That relaxed the cell's atoms again at its volume, to 0.003 eV/Å, and found its force constants by perturbation theory, at 500 eV and Γ. They were interpolated to 4×4×4 wavevectors, with the long-ranged forces of the Born charges. A mode's diffusivity sums its couplings to the others by the heat flux, and we gave that sum's delta function a Gaussian's standard deviation of 0.92 meV, which is four spacings of the lower half of the modes. The modes have Bose–Einstein statistics, and the structure is frozen at every temperature. Anharmonicity, the long free paths of sound waves, any electrons' heat and a film's interfaces are left out.", "known_error": "It usually reads low, and it failed its check on films. For about 55 bulk oxide glasses at room temperature, it gave a median 0.8 of the measured value, and 0.65 to 1.1 for eight in ten. About a quarter of those were measured as diffusivities, which we multiplied by our own heat capacities. For 19 oxide and nitride films the median was 0.8 too, but that range was 0.5 to 1.6, and it predicted the changes between one laboratory's films no better than assuming none. In–Zn and In–Ga–Zn oxides read 0.45 to 0.75, and no oxide of Hf or Zr could be checked. Other temperatures are nearly unchecked, and the cold values can be much lower still, as Si₃N₄'s was at 100 K.", "at_300_k_w_per_m_k": 0.816, "along_x_y_and_z_at_300_k_w_per_m_k": [0.857, 0.813, 0.777], "by_temperature_w_per_m_k": {"100 K": 0.469, "150 K": 0.61, "200 K": 0.706, "250 K": 0.771, "300 K": 0.816, "400 K": 0.869, "500 K": 0.898, "600 K": 0.915}}, "dielectric_response": {"method": "Perturbation theory in r²SCAN+rVV10 by our DFT code, on a shifted 2×2×2 mesh, with the ions' part from the harmonic modes at Γ. One soft mode can dominate that part in a cell.", "known_error": "These weren't themselves checked against measurements. In 356 oxide cells both constants were a median 2% above those of a method in VASP, whose static constant erred by about 25% against measured oxides. That one was 1.6 to 1.8 times too high for five of nine films with much La or Zr, and only 0.4 to 0.6 of the four highest measured constants, those of Nb₂O₅, SrTa₂O₆, LaLuO₃ and a bismuth borate.", "electronic_dielectric_constant": 4.41, "static_dielectric_constant": 15.6, "mean_born_charges_e": {"In": 3.24, "O": -2.12, "Sn": 3.97, "Zn": 2.17}}, "run_times": ["r²SCAN+rVV10 relaxation, perturbation theory with a field and Allen–Feldman sums in our DFT code (104 atoms): 518 s on 16 vCPUs (AMD EPYC)."]}